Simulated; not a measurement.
{"formula": "TlCuNpS3", "space_group": "Cmcm", "property": "relaxed structure and formation energy", "method": {"name": "r²SCAN", "program": "dft", "known_error": "On compounds of Pa to Cm in our tests, with or without rVV10, it missed over 50 measured formation enthalpies by 0.07 to 0.08 eV per atom and 147 volumes by 2.2% on average."}, "notes": ["A learned potential took the relaxation's first steps, and DFT finished it. No distortion of lower symmetry was looked for, except any that an order of spins or orbitals brings, so the crystal may be unstable against one.", "The hull is built from a list of measured and predicted phases of these elements, in the same method. Most of those were relaxed by a learned potential and then loosely by DFT, which in a few left the potential's cell as it was.", "In our tests the cohesive energies of 22 transition metals missed by 0.4 eV per atom on average, and a compound carries its elements' errors in proportion.", "In our tests the cohesive energies of Th to Cm missed by up to 1 eV per atom.", "Without spin–orbit coupling, which lowers free atoms of Tl, Pb, Bi and Po, the cohesive energy is too high.", "A label such as S1 counts that element's sites, in the structure's order.", "The formation energy is relative to hcp Tl, fcc Cu, α-Np and orthorhombic S₈.", "Our list of phases has no other structure of this formula, so none was compared.", "A partly filled 5f shell has several states in r²SCAN, and a calculation can end in one that is up to 0.1 eV per atom above the lowest, with another gap and another ranking of the magnetic orders.", "The moments on neptunium are the spins alone, without the orbital moment, which opposes the spin and is usually as large or larger. The real moments on neptunium, and their order, may be quite different, or they may vanish.", "Neptunium has no stable isotope, so this crystal is radioactive.", "r²SCAN can choose the wrong magnetic order, or give one to a crystal that really has none."], "caution": "Some of these results are doubtful; see the notes after them.", "values": {"formation_energy_eV_per_atom": -1.233, "energy_above_hull_meV_per_atom": 0, "cohesive_energy_eV_per_atom": 4.43, "band_gap_eV": 0.86, "gap_is_direct": false, "least_direct_gap_eV": 0.91, "density_g_per_cm3": 6.95, "volume_Å3_per_atom": 23.94, "magnetic_order": "ferromagnetic", "kind_of_order_is_decided_in_this_method": false, "net_moment_μB_per_formula_unit": 3.0, "dimensions_of_bonding": 3, "is_polar": false, "nearest_neighbours_Å": {"Cu–S": 2.29, "Np–S": 2.71, "Tl–S": 3.27}, "neighbours": {"Tl": "8 S (2 at 3.27, 4 at 3.34 and 2 at 3.65 Å)", "Cu": "4 S (2 at 2.29 and 2 at 2.38 Å) and 4 Np at 3.29 Å [CuS₄ tetrahedron, angles 107 to 115°]", "Np": "6 S at 2.71 Å and 4 Cu at 3.29 Å [NpS₆ octahedron, angles 86 to 94°]", "S1": "2 Cu at 2.38 Å (113° apart), 2 Np at 2.71 Å and 2 Tl at 3.27 Å", "S2": "1 Cu at 2.29 Å, 2 Np at 2.71 Å and 3 Tl (2 at 3.34 and 1 at 3.65 Å)"}, "shortest_distances_of_other_pairs_Å": {"Tl–Cu": 3.67, "Tl–Tl": 3.97, "Cu–Cu": 3.97, "Np–Np": 3.97}, "lowest_mixture_of_other_formulas": [{"formula": "Tl2Cu2NpS4", "space_group": "C2/m", "share_of_atoms": 0.5, "formation_energy_eV_per_atom": -0.949, "structure_is_from": "Alexandria"}, {"formula": "Cu2Np3S7", "space_group": "P6_3", "share_of_atoms": 0.333, "formation_energy_eV_per_atom": -1.512, "structure_is_by_analogy": true}, {"formula": "Tl2NpS3", "space_group": "Fddd", "share_of_atoms": 0.167, "formation_energy_eV_per_atom": -1.207, "structure_is_from": "Alexandria"}], "energy_above_that_mixture_meV_per_atom": -53}, "structure": {"cell": {"a": 3.972, "b": 14.016, "c": 10.319}, "sites": [["Tl", "4c", 0, 0.2558, 0.25], ["Cu", "4c", 0, 0.5353, 0.25], ["Np", "4a", 0, 0, 0], ["S", "4c", 0, 0.9413, 0.25], ["S", "8f", 0, 0.3769, 0.5627]], "relaxed_in": "r²SCAN", "before_relaxation": {"source": "a calculated one from the Open Quantum Materials Database", "space_group": "Cmcm", "cell": {"a": 3.956, "b": 14.095, "c": 10.188}, "sites": [["Tl", "4c", 0, 0.2561, 0.25], ["Cu", "4c", 0, 0.5353, 0.25], ["Np", "4a", 0, 0, 0], ["S", "4c", 0, 0.9406, 0.25], ["S", "8f", 0, 0.3778, 0.5596]]}}, "notes_on_the_results": {"notes": ["Through its 8 S, Tl shares faces with 2 Tl, edges with 4 Tl, 3 Cu and 6 Np, and corners with 4 Cu and 4 Np. Through its 4 S, Cu shares edges with 3 Tl and 4 Np, and corners with 4 Tl and 2 Cu (Cu–S–Cu 113°). Through its 6 S, Np shares edges with 6 Tl, 4 Cu and 2 Np, and corners with 4 Tl and 2 Np (Np–S–Np 145°).", "The relaxed crystal is itself among the listed phases, one from OQMD.", "The magnetic order is undecided, since the lowest states are too close to rank with confidence.", "The magnetic order is in doubt, since the runs that ranked the orders may have filled the orbitals differently.", "The band gap is indirect, from a point near k = (0.48, 0, 0) to a point near k = (0.33, 1, 0). At their nearest, the two edges' k-points lie 0.29 Å⁻¹ apart. Both edges of the gap belong to the majority spin. The least direct gap within one spin lies at the zone-boundary point k = (0.5, 0.5, 0). r²SCAN puts the filled 5f levels of neptunium too high and the empty ones too low, so the real gap may be much wider than r²SCAN's. The calculation leaves out spin–orbit coupling, which may narrow or close its gap. In our tests on 202 insulators with thallium, it took 0.15 eV off the gap in the median, and up to 1.0. Here k is in the reciprocal axes of the conventional cell.", "Its bands and formation energy have no values with spin–orbit coupling, since the further runs for that didn't find the crystal's gap again, even without the coupling. In r²SCAN their gaps are 0.50 eV with it and none without it, on their own k-mesh."]}, "run_times": {"relaxation_and_ground_state": ["The learned potential PET-OMat, first guess at the structure, which DFT may not use (12 atoms): 11 s on 4 vCPUs (AMD EPYC).", "r²SCAN single point, 5 runs (12 atoms): from 54 s (80 k-points, light settings) to 1.7 min (80 k-points, spin-polarised, light settings) on 4 vCPUs (Intel Xeon), summing to 6.5 min.", "r²SCAN single point, 9 runs (spin-polarised): from 55 s (24 atoms, 40 k-points, light settings) to 9.7 min (24 atoms, 72 k-points) on 16 vCPUs (Intel Xeon), summing to 23 min.", "r²SCAN relaxation, 6 runs (spin-polarised): from 1.9 min (12 atoms, 80 k-points, 11 steps) to 8.9 min (24 atoms, 72 k-points, 2 steps) on 16 vCPUs, summing to 24 min.", "r²SCAN single point with band energies, 2 runs (12 atoms, 144 k-points, spin-polarised): 2.9 min (bands at 33 k-points) and 3.3 min (bands at 102 k-points) on 16 vCPUs (Intel Xeon).", "r²SCAN single point with band energies (12 atoms, 40 k-points, bands at 12 k-points, spin-polarised): 1.9 min on 4 vCPUs (Intel Xeon).", "r²SCAN+SOC single point with band energies, 2 runs (12 atoms, 40 k-points): 3.5 min (bands at 12 k-points) and 9.9 min (with a search for the band edges over many further k-points) on 16 vCPUs (Intel Xeon).", "Together these used 18 vCPU-hours."]}}